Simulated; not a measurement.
{"step": "CH3N(CH3)CH2CHNCH3* → CH3N(CH3)CH2CHNCH2* + H*", "face": "NiAl(100)", "about": "Part of a network of reactions for the thermal atomic layer deposition of NiAl on itself. The slab was cut from the crystal at rev-vdW-DF2's lattice (a = 2.881 Å), and is 8.6 Å thick, with its lowest 57% of atoms held and Al outermost. In rev-vdW-DF2 its surface energy is 26% above that of the lowest face that was tried, (110), at chemical potentials midway between those of the film's equilibria with its two neighbouring solids. In rev-vdW-DF2's tests of this slab with Cl, CO and an adatom, a finer k-mesh than the energies' moved an energy of adsorption by up to 0.02 eV (1.4%), a wider cell (where the site was the same) by 0.007 eV (0.4%), and more held layers by 0.03 eV (1.9%), where the percentages are of those energies' mean size.", "method": "Plane-wave PAW DFT in our DFT code. rev-vdW-DF2 made the structures and vibrations, from starts that learned potentials proposed, and r²SCAN+rVV10, optB88-vdW and RPBE are single points on those structures. optB88-vdW is close kin to rev-vdW-DF2, so their agreement shows little, and RPBE has no dispersion, so it binds large fragments too weakly. A star marks what is adsorbed. Each fragment is alone in its cell on a clean face, where a film that grows is crowded and rough. Energies are electronic, with no zero-point energy unless they say so. The slab is Al48Ni36, with its lowest 48 atoms held, in a cell of 1.00 nm² by 25 Å, with a dipole correction. Its k-mesh is 2×2 shifted for structures and 3×3 shifted for energies, which are extrapolated from a Gaussian smearing of 0.2 eV. Each energy had a search for lower electronic states. rev-vdW-DF2's also tested for a magnet, and the other methods have spin only where it found one. Wavenumbers are with the slab held still, so by the reduced mass the stretch of a bond to one of its atoms is too low, by up to about half where that atom is much the lighter. Reactants and products are each at their lowest found, and apart, from runs that aren't among those timed here. Free molecules and solids were relaxed in rev-vdW-DF2 too, in cells and meshes of their own, and each method has one cutoff for them and the slab. Atoms count as bonded within 1.22 times the sum of their covalent radii plus 0.1 Å, and hollows of different stacking aren't told apart.", "search": "The learned potential PET-MAD began 18 scans and 40 guesses with the bonds half made, and refined the lowest, which it also tried at 24 other places. Another learned potential climbed from 32 copies of the lowest tops. DFT tried 1 of the lowest paths, and a lower one may exist. Moves between sites and conformers are taken to be faster than the step. One calculator jumped between all these structures, which is the likely cause of any warning on its trajectory's energy.", "known_errors": ["Against 15 barriers of small molecules on Ru, Rh, Ir and NiAl, derived from measurements (three are those of functionals that match molecular beams, one of them RPBE), the mean absolute error was 0.41 eV (46% of the mean size) in rev-vdW-DF2, 0.50 (55%) in r²SCAN+rVV10, 0.35 (39%) in optB88-vdW and 0.16 (18%) in RPBE. On average rev-vdW-DF2 put the 7 from the gas 0.56 eV (77%) too low, the 5 splittings on the surface 0.29 eV (31%) too low and the 3 recombinations 0.28 eV (22%) too high. In rev-vdW-DF2, 29 differences between them of over 0.2 eV (0.87 on average) were 58% off, and 86% had the right sign. So rev-vdW-DF2 missed our pass mark (0.2 eV and 25%, with differences under 50% off and 85% right in sign). RPBE met it. Trends between faces are barely tested. No measured case had a halogen, a precursor or a large ligand, or was on Mo or a silicide.", "A random 162 steps were searched again on PET-MAD alone, about three times as hard and from another seed. In rev-vdW-DF2 its top was over 0.1 eV lower (about 14% of a typical barrier) in 24, and that much higher in 11. Only 10 of the lower ones were converged saddles that lead to the products, and those were at most 0.5 eV lower.", "As a test of the program alone, VASP made r²SCAN+rVV10 single points on the same structures for 1099 steps of smaller fragments without spin. Its barriers differed from our DFT code's by a mean 0.004 eV (0.6% of their mean size), and by at most 0.03."], "outcome": "The top is a saddle that was converged on DFT's forces, with a negative curvature along its mode. DFT relaxations from its two sides gave the structures before and after it. Those could stop at 0.05 eV/Å, so either may be a shelf and no true minimum.", "top_above_the_reactants_eV": {"rev-vdW-DF2": 0.67, "r²SCAN+rVV10": 0.71, "optB88-vdW": 0.68, "RPBE": 0.68, "range": "0.04 eV, 6% of their mean size (0.04 eV without RPBE)"}, "top_above_the_free_molecule_eV": {"rev-vdW-DF2": -2.78, "r²SCAN+rVV10": -3.03, "optB88-vdW": -2.88, "RPBE": -1.09, "range": "1.94 eV, 79% of their mean size (0.25 eV without RPBE)", "signs": "agree"}, "reaction_energy_eV": {"rev-vdW-DF2": 0.0, "r²SCAN+rVV10": 0.06, "optB88-vdW": -0.05, "RPBE": 0.01, "range": "0.11 eV, of values near zero (0.11 eV without RPBE)", "signs": "differ"}, "rates": {"about": "By transition-state theory, at kT/h over the highest in free energy of the top and the two sides, with no tunnelling, diffusion or count of equivalent paths. Where two fragments meet, a constant is per site, and is to be multiplied by both coverages. The adsorbate's atoms vibrate harmonically on a rigid slab, with imaginary modes and those under 50 cm⁻¹ raised to that, which understates the entropy of what is loosely bound.", "°C": [200, 300, 400], "forward": {"rev-vdW-DF2_zero_point_change_to_the_top_eV": -0.15, "rev-vdW-DF2_prefactor_over_the_top_at_300_°C_per_s": "5.7e+12", "log10_rate_constant_per_s": {"rev-vdW-DF2": [7.1, 8.2, 8.9], "r²SCAN+rVV10": [6.8, 7.9, 8.6], "optB88-vdW": [7.1, 8.2, 8.9], "RPBE": [7.0, 8.1, 8.8], "range": [0.3, 0.3, 0.3], "range_without_RPBE": [0.3, 0.3, 0.3]}}, "backward": {"rev-vdW-DF2_zero_point_change_to_the_top_eV": 0.03, "rev-vdW-DF2_prefactor_over_the_top_at_300_°C_per_s": "4.7e+12", "log10_rate_constant_per_s": {"rev-vdW-DF2": [5.2, 6.5, 7.4], "r²SCAN+rVV10": [5.5, 6.8, 7.6], "optB88-vdW": [4.7, 6.1, 7.0], "RPBE": [5.3, 6.6, 7.5], "range": [0.8, 0.7, 0.6], "range_without_RPBE": [0.8, 0.7, 0.6]}}, "from_the_gas": {"about": "Of an ideal gas that is trapped at every collision, and then either leaves or takes this step, on 15 sites a nm².", "collisions_per_site_and_s_at_10_Pa": [8100.0, 7300.0, 6800.0], "log10_chance_per_collision": {"rev-vdW-DF2": [0.0, 0.0, 0.0], "r²SCAN+rVV10": [0.0, 0.0, 0.0], "optB88-vdW": [0.0, 0.0, 0.0], "RPBE": [0.0, 0.0, 0.0], "range": [0.0, 0.0, 0.0], "range_without_RPBE": [0.0, 0.0, 0.0]}}}, "in_rev-vdW-DF2": {"apart": {"CH3N(CH3)CH2CHNCH3*": "N to 2 Al; C to 1 Al; N to 1 Al", "CH3N(CH3)CH2CHNCH2*": "C to 1 Al (×2); N to 1 Al (×2)", "H*": "H to 1 Al"}, "along_the_path": {"before": {"eV_against_the_top_on_the_structures_mesh": -0.43, "parting_C1–H2_Å": 1.11, "bonded": "N to 1 Al (×2); C to 1 Al"}, "top": {"eV_against_the_top_on_the_structures_mesh": 0.0, "parting_C1–H2_Å": 1.75, "bonded": "H to 1 Al; N to 1 Al (×2); C to 1 Al"}, "after": {"eV_against_the_top_on_the_structures_mesh": -0.06, "parting_C1–H2_Å": 2.41, "bonded": "H to 1 Al; N to 1 Al (×2); C to 1 Al"}}, "at_the_top": {"bonds_to_the_slab_Å": {"H2–Al(s)": [1.7], "N5–Al(s)": [1.94], "C6–Al(s)": [2.1], "N11–Al(s)": [2.16]}, "own_bonds_Å": {"C1–N5": 1.32, "N5–C6": 1.48, "C6–C8": 1.54, "C8–N11": 1.5, "N11–C12": 1.49, "N11–C16": 1.48}, "bader_charge_e": -1.77, "bader_charges_e": {"C1": 0.56, "N5": -1.38, "C6": -0.26, "C8": 0.28, "N11": -1.11, "C12": 0.27, "C16": 0.27}, "work_function_eV": {"clean": 4.22, "with_it": 2.98}, "largest_move_of_a_slab_atom_Å": 0.14, "wavenumbers_cm-1": "419i 87 117 136 175 183 223 271 288 307 317 334 392 406 462 486 527 564 615 823 852 862 909 948 995 1013 1022 1070 1077 1129 1156 1191 1212 1271 1278 1331 1341 1378 1401 1416 1418 1422 1427 1440 1445 1523 2858 2901 2902 2908 2920 2973 2977 2986 3013 3016 3077", "structure_Å": "C1 0.00 0.00 2.55; H2 -1.35 0.72 1.72; H3 0.48 0.98 2.50; H4 -0.60 -0.24 3.43; N5 0.51 -0.97 1.81; C6 0.10 -2.38 2.01; H7 -0.75 -2.41 2.73; C8 1.34 -3.05 2.62; H9 1.31 -3.01 3.73; H10 2.23 -2.49 2.29; N11 1.59 -4.48 2.24; C12 2.86 -4.90 2.90; H13 3.69 -4.29 2.52; H14 3.06 -5.95 2.66; H15 2.78 -4.77 3.99; C16 0.51 -5.32 2.80; H17 0.49 -5.20 3.90; H18 -0.46 -5.01 2.38; H19 0.68 -6.37 2.55; Al(s) -1.45 0.99 0.04; Al(s) 1.10 -0.62 -0.01; Al(s) -0.56 -2.95 0.10; Al(s) 1.82 -4.59 0.09"}}, "notes": ["No barrier was sought between the gas and its adsorbed state."], "run_times": ["a search for a fragment's poses with the learned potential PET-MAD (103 atoms): 861 s on 16 vCPUs (Intel Xeon).", "a search for a step's saddles with the learned potential PET-MAD (103 atoms): 1,301 s on 16 vCPUs (AMD EPYC).", "rev-vdW-DF2 search for a saddle and its ends in our DFT code, with the learned potential PET-MAD choosing the steps (103 atoms): 391 s on 16 vCPUs (AMD EPYC).", "rev-vdW-DF2 relaxation of a slab in our DFT code (84 atoms): 53 s on 16 vCPUs (Intel Xeon).", "rev-vdW-DF2 single point on a slab in our DFT code, with a search for lower electronic states, 3 runs (84 to 103 atoms): 25 to 516 s each on 16 vCPUs (AMD EPYC, Intel Xeon).", "r²SCAN+rVV10 single point on a slab in our DFT code, with a search for lower electronic states, 2 runs (84 to 103 atoms): 149 to 214 s each on 16 vCPUs (Intel Xeon).", "optB88-vdW single point on a slab in our DFT code, with a search for lower electronic states, 2 runs (84 to 103 atoms): 37 to 55 s each on 16 vCPUs (AMD EPYC, Intel Xeon).", "RPBE single point on a slab in our DFT code, with a search for lower electronic states, 2 runs (84 to 103 atoms): 47 to 58 s each on 16 vCPUs (AMD EPYC, Intel Xeon).", "searches for saddles and their ends with a learned potential, and not DFT (103 atoms): 25 s on one shared H100.", "rev-vdW-DF2 force constants of an adsorbate by finite differences in our DFT code, 4 runs (103 atoms): 300 to 885 s each on 16 vCPUs (AMD EPYC, Intel Xeon)."]}